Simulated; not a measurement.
{"series": "added X (9.8 per nm², or 3/4 for each (1×1) cell of the unreconstructed face), on bare Nb(110)", "what_changes": "the halogen X", "about": "These values are gathered from the members' own records, and the series may have further members that aren't given here. A pair of members is compared in the methods that have both. The methods disagree on it if two put it in opposite orders, each by more than any stated margin, and it's otherwise too close to tell if one is within that margin. Signs are counted likewise. A percentage is null where the mean size is within the margin. Agreement between methods doesn't show that they're right.", "quantities": [{"quantity": "the mean energy of 1/2 X₂(g) → X(surface), in eV", "methods_and_checks": ["r²SCAN+rVV10, on the lowest structures that a search on learned potentials and DFT's relaxations found. A mean or a change counts from the starting surface. RPBE and rev-vdW-DF2 are single points on the r²SCAN+rVV10 structures and lattice, and of those only rev-vdW-DF2 has dispersion. The cell keeps the untreated lattice, so a modified layer can be strained. Energies have no zero-point, thermal or spin–orbit terms, and none is a barrier. Against measurements, r²SCAN+rVV10 overbound atoms on metals by a mean 12% of their bonds (28% for halogens), where RPBE erred by 5%, and its shifts of levels were off by 38%. Both missed our marks."], "members": [{"member": "F", "note": "The added atoms lie on the surface, and break none of its back bonds.", "r²SCAN+rVV10": -5.14, "RPBE": -4.37, "rev-vdW-DF2": -4.76}, {"member": "Br", "note": "The added atoms lie on the surface, and break none of its back bonds. DFT also reached a lower structure, which doesn't count, as Br had come off it. The lowest that doesn't count lies 0.42 eV a cell below this one (2% of the first reaction's size).", "r²SCAN+rVV10": -2.86, "RPBE": -1.95, "rev-vdW-DF2": -2.54}, {"member": "I", "note": "Back bonds broken in the cell: 5. Added atoms that lie beneath a neighbour: 0. Atoms other than H, N, O, S and halogens that lie over 1.2 Å from the starting places that they best match: 1 Nb (up to 5.3 Å; 1 lifted by over 1.5 Å, and at most 2.3). New bonds among the surface's own atoms: 2 Nb–Nb.", "r²SCAN+rVV10": -2.2, "RPBE": -1.36, "rev-vdW-DF2": -1.96}], "agreement": {"margin": 0.03, "all methods": {"on_each_member's_sign": {"agree": 3, "disagree": 0}, "on_each_pair's_order": {"agree": 3, "disagree": 0}}, "RPBE against r²SCAN+rVV10": {"on_each_member's_sign": {"agree": 3, "disagree": 0}, "on_each_pair's_order": {"agree": 3, "disagree": 0}, "mean_difference": 0.84, "mean_absolute_difference_as_percent_of_the_mean_size": 24.7, "mean_absolute_difference_in_changes_between_members_as_percent_of_their_mean_size": 4.8}, "rev-vdW-DF2 against r²SCAN+rVV10": {"on_each_member's_sign": {"agree": 3, "disagree": 0}, "on_each_pair's_order": {"agree": 3, "disagree": 0}, "mean_difference": 0.313, "mean_absolute_difference_as_percent_of_the_mean_size": 9.2, "mean_absolute_difference_in_changes_between_members_as_percent_of_their_mean_size": 4.8}}}, {"quantity": "the change of the work function, in eV", "methods_and_checks": [{"for": ["F", "Br"], "about": "r²SCAN+rVV10, on the lowest structures that a search on learned potentials and DFT's relaxations found. A mean or a change counts from the starting surface. RPBE and rev-vdW-DF2 are single points on the r²SCAN+rVV10 structures and lattice, and of those only rev-vdW-DF2 has dispersion. The cell keeps the untreated lattice, so a modified layer can be strained. Energies have no zero-point, thermal or spin–orbit terms, and none is a barrier. Against measurements, r²SCAN+rVV10 overbound atoms on metals by a mean 12% of their bonds (28% for halogens), where RPBE erred by 5%, and its shifts of levels were off by 38%. Both missed our marks."}, {"for": ["I"], "about": "r²SCAN+rVV10, on the lowest structures that a search on learned potentials and DFT's relaxations found. A mean or a change counts from the starting surface. RPBE and rev-vdW-DF2 are single points on the r²SCAN+rVV10 structures and lattice, and of those only rev-vdW-DF2 has dispersion. The cell keeps the untreated lattice, so a modified layer can be strained. Energies have no zero-point, thermal or spin–orbit terms, and none is a barrier. Against measurements, r²SCAN+rVV10 overbound atoms on metals by a mean 12% of their bonds (28% for halogens), where RPBE erred by 5%, and its shifts of levels were off by 38%. Both missed our marks. A rebuilt layer's shift of levels depends on the structure that its search ended in, which all the methods share. In 76 such layers a second search moved it by a mean 22% (0.24 eV) in r²SCAN+rVV10, and by up to 2 eV, with a change of sign. It moved 78 plain overlayers' shifts by a mean 4%, and seven of those by 0.05 to 0.5 eV."}], "members": [{"member": "F", "r²SCAN+rVV10": -0.04, "RPBE": 0.02, "rev-vdW-DF2": 0.09}, {"member": "Br", "r²SCAN+rVV10": -0.66, "RPBE": -0.6, "rev-vdW-DF2": -0.6}, {"member": "I", "r²SCAN+rVV10": 0.48, "RPBE": 0.5, "rev-vdW-DF2": 0.45}], "agreement": {"margin": 0.03, "all methods": {"on_each_member's_sign": {"agree": 2, "disagree": 1}, "on_each_pair's_order": {"agree": 3, "disagree": 0}}, "RPBE against r²SCAN+rVV10": {"on_each_member's_sign": {"agree": 2, "disagree": 0, "too_close_to_tell": 1}, "on_each_pair's_order": {"agree": 3, "disagree": 0}, "mean_difference": 0.0467, "mean_absolute_difference_as_percent_of_the_mean_size": 11.9, "mean_absolute_difference_in_changes_between_members_as_percent_of_their_mean_size": 3.5}, "rev-vdW-DF2 against r²SCAN+rVV10": {"on_each_member's_sign": {"agree": 2, "disagree": 1}, "on_each_pair's_order": {"agree": 3, "disagree": 0}, "mean_difference": 0.0533, "mean_absolute_difference_as_percent_of_the_mean_size": 18.6, "mean_absolute_difference_in_changes_between_members_as_percent_of_their_mean_size": 14.0}}}, {"quantity": "the energy to take off Nb(g), in eV", "methods_and_checks": ["r²SCAN+rVV10. Each value is one local removal from the lowest structure that a search found, with ligands from within 5 Å. What stays behind was only relaxed, so a value is an upper bound, and can jump by several eV between members with the atom that was within reach and how well its hole heals. All the methods share those structures, so their agreement doesn't make such a jump a trend in etching. None has been checked against a measurement. RPBE and rev-vdW-DF2 are single points on the r²SCAN+rVV10 structures and lattice, and of those only rev-vdW-DF2 has dispersion. The cell keeps the untreated lattice, so a modified layer can be strained. Energies have no zero-point, thermal or spin–orbit terms, and none is a barrier."], "members": [{"member": "F", "note": "Bonds cut: 6 Nb–Nb and 2 Nb–F.", "r²SCAN+rVV10": 8.36, "RPBE": 7.54, "rev-vdW-DF2": 8.8}, {"member": "Br", "note": "Bonds cut: 6 Nb–Nb and 2 Nb–Br.", "r²SCAN+rVV10": 6.45, "RPBE": 5.8, "rev-vdW-DF2": 6.99}], "agreement": {"margin": 0.03, "all methods": {"on_each_member's_sign": {"agree": 2, "disagree": 0}, "on_each_pair's_order": {"agree": 1, "disagree": 0}}, "RPBE against r²SCAN+rVV10": {"on_each_member's_sign": {"agree": 2, "disagree": 0}, "on_each_pair's_order": {"agree": 1, "disagree": 0}, "mean_difference": -0.735, "mean_absolute_difference_as_percent_of_the_mean_size": 9.9, "mean_absolute_difference_in_changes_between_members_as_percent_of_their_mean_size": 8.9}, "rev-vdW-DF2 against r²SCAN+rVV10": {"on_each_member's_sign": {"agree": 2, "disagree": 0}, "on_each_pair's_order": {"agree": 1, "disagree": 0}, "mean_difference": 0.49, "mean_absolute_difference_as_percent_of_the_mean_size": 6.6, "mean_absolute_difference_in_changes_between_members_as_percent_of_their_mean_size": 5.2}}}, {"quantity": "the energy to take off NbX₃(g), in eV", "methods_and_checks": ["r²SCAN+rVV10. Each value is one local removal from the lowest structure that a search found, with ligands from within 5 Å. What stays behind was only relaxed, so a value is an upper bound, and can jump by several eV between members with the atom that was within reach and how well its hole heals. All the methods share those structures, so their agreement doesn't make such a jump a trend in etching. None has been checked against a measurement. RPBE and rev-vdW-DF2 are single points on the r²SCAN+rVV10 structures and lattice, and of those only rev-vdW-DF2 has dispersion. The cell keeps the untreated lattice, so a modified layer can be strained. Energies have no zero-point, thermal or spin–orbit terms, and none is a barrier."], "members": [{"member": "F", "note": "Bonds cut: 6 Nb–Nb and 7 Nb–F. It had 2 of its 3 ligands, and took 1 from other atoms. With the rest in its lowest known form it would be 7.39 eV in r²SCAN+rVV10.", "r²SCAN+rVV10": 8.04, "RPBE": 5.79, "rev-vdW-DF2": 7.46}, {"member": "Br", "note": "Bonds cut: 6 Nb–Nb and 10 Nb–Br. It had 3 of its 3 ligands, but by the net change it left 1 of those behind, and took 1 from other atoms. With the rest in its lowest known form it would be 4.42 eV in r²SCAN+rVV10.", "r²SCAN+rVV10": 4.59, "RPBE": 1.29, "rev-vdW-DF2": 4.34}, {"member": "I", "note": "Bonds cut: 2 Nb–Nb and 4 Nb–I. It had 3 of its 3 ligands already. With the rest in its lowest known form it would be 2.47 eV in r²SCAN+rVV10.", "r²SCAN+rVV10": 3.08, "RPBE": 0.72, "rev-vdW-DF2": 3.15}], "agreement": {"margin": 0.03, "all methods": {"on_each_member's_sign": {"agree": 3, "disagree": 0}, "on_each_pair's_order": {"agree": 3, "disagree": 0}}, "RPBE against r²SCAN+rVV10": {"on_each_member's_sign": {"agree": 3, "disagree": 0}, "on_each_pair's_order": {"agree": 3, "disagree": 0}, "mean_difference": -2.64, "mean_absolute_difference_as_percent_of_the_mean_size": 50.4, "mean_absolute_difference_in_changes_between_members_as_percent_of_their_mean_size": 21.2}, "rev-vdW-DF2 against r²SCAN+rVV10": {"on_each_member's_sign": {"agree": 3, "disagree": 0}, "on_each_pair's_order": {"agree": 3, "disagree": 0}, "mean_difference": -0.253, "mean_absolute_difference_as_percent_of_the_mean_size": 5.7, "mean_absolute_difference_in_changes_between_members_as_percent_of_their_mean_size": 13.1}}}, {"quantity": "the energy to take off NbX₅(g), in eV", "methods_and_checks": ["r²SCAN+rVV10. Each value is one local removal from the lowest structure that a search found, with ligands from within 5 Å. What stays behind was only relaxed, so a value is an upper bound, and can jump by several eV between members with the atom that was within reach and how well its hole heals. All the methods share those structures, so their agreement doesn't make such a jump a trend in etching. None has been checked against a measurement. RPBE and rev-vdW-DF2 are single points on the r²SCAN+rVV10 structures and lattice, and of those only rev-vdW-DF2 has dispersion. The cell keeps the untreated lattice, so a modified layer can be strained. Energies have no zero-point, thermal or spin–orbit terms, and none is a barrier."], "members": [{"member": "F", "note": "Bonds cut: 6 Nb–Nb and 13 Nb–F. It had 2 of its 5 ligands, and took 3 from other atoms. With the rest in its lowest known form it would be 7.68 eV in r²SCAN+rVV10.", "r²SCAN+rVV10": 8.34, "RPBE": 5.22, "rev-vdW-DF2": 7.15}, {"member": "Br", "note": "Bonds cut: 6 Nb–Nb and 14 Nb–Br. It had 3 of its 5 ligands, and took 2 from other atoms. With the rest in its lowest known form it would be 6.46 eV in r²SCAN+rVV10.", "r²SCAN+rVV10": 6.98, "RPBE": 2.7, "rev-vdW-DF2": 6.16}, {"member": "I", "note": "Bonds cut: 2 Nb–Nb and 11 Nb–I. It had 5 of its 5 ligands, but by the net change it left 2 of those behind, and took 2 from other atoms. With the rest in its lowest known form it would be 4.46 eV in r²SCAN+rVV10.", "r²SCAN+rVV10": 4.65, "RPBE": 0.92, "rev-vdW-DF2": 4.09}], "agreement": {"margin": 0.03, "all methods": {"on_each_member's_sign": {"agree": 3, "disagree": 0}, "on_each_pair's_order": {"agree": 3, "disagree": 0}}, "RPBE against r²SCAN+rVV10": {"on_each_member's_sign": {"agree": 3, "disagree": 0}, "on_each_pair's_order": {"agree": 3, "disagree": 0}, "mean_difference": -3.71, "mean_absolute_difference_as_percent_of_the_mean_size": 55.7, "mean_absolute_difference_in_changes_between_members_as_percent_of_their_mean_size": 31.4}, "rev-vdW-DF2 against r²SCAN+rVV10": {"on_each_member's_sign": {"agree": 3, "disagree": 0}, "on_each_pair's_order": {"agree": 3, "disagree": 0}, "mean_difference": -0.857, "mean_absolute_difference_as_percent_of_the_mean_size": 12.9, "mean_absolute_difference_in_changes_between_members_as_percent_of_their_mean_size": 17.1}}}]}